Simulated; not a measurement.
{"what": "Modifying a surface, as before an etch: added HF, on hydroxylated monoclinic ZrO₂(001), with 7.5 bridging OH per nm²", "coverage": "6 HF molecules in the cell, which is 5.6 per nm², or 3/2 for each (1×1) cell of the unreconstructed face", "series": "The coverage changes, through 1, 2, 4, 6 and 8 in the cell.", "method": "Plane-wave PAW DFT in our DFT code, with a smooth cutoff centred on 570 eV, a Γ-centred 2×2 mesh, a dipole correction, and Gaussian smearing of 0.02 eV, extrapolated to zero. Slabs and gases were relaxed in r²SCAN+rVV10. RPBE, rev-vdW-DF2 and HSE06 are single points on the r²SCAN+rVV10 structures and lattice, and of those only rev-vdW-DF2 has dispersion. The cell keeps the untreated lattice, so a modified layer can be strained. Energies have no zero-point, thermal or spin–orbit terms, and none is a barrier. Each slab's energy had a search for lower electronic states, spin-polarised ones included (a lighter one in HSE06). Each gas is the lowest of a few shapes, in each functional's own lowest spin, which needn't be the measured ground state.", "starting_surface": "Zr₃₂H₁₆O₇₂, over 107.3 Å². The slab was cut from the bulk crystal, with 4 trilayers, of which the lowest is held. Water was split on it, at places that were sought with the learned potential PET-MAD and ranked in r²SCAN+rVV10. Its back has the same ending, which is held too.", "search": "Basin hopping with short anneals, on the learned potentials PET-MAD-XS and PET-MAD-S (1.6), which have no spin, tried 12,867 structures, with the added atoms on the surface, in its bonds and beneath it. From the lowest, 200 more were tried on another learned potential. The lowest structures on like materials and with other added elements were also tried here, first on a learned potential. The surface's own atoms could move, but none was added or lost. A structure didn't count if a molecule had come off (but for a hydride that hydrogen bonds hold), if two like added atoms had bonded, if one lay among the held atoms, or if it stood over 6 Å above the starting top. DFT calculated 19 of them and relaxed 13, with PET-MAD-S choosing the optimiser's steps. The lowest in this cell needn't be the real surface's form, nor one that it can reach.", "known_errors": "This surface's values haven't been checked against measurements. On elemental metals, r²SCAN+rVV10 overbound 14 measured adatoms by a mean 12% of their bonds (0.41 eV), and RPBE erred by 5%. Against nine measured enthalpies of reactions among main-group gases, the bare electronic energies were off by a mean 2% (0.16 eV) in r²SCAN+rVV10, 8% in RPBE, 5% in rev-vdW-DF2 and 2% in HSE06. Against four of tungsten's fluorides, which also lack spin–orbit coupling, r²SCAN+rVV10 overbound by a mean 7% (0.9 eV). Removal energies haven't been checked against measurements, and aren't etch rates. They can jump by several eV between coverages, with how well the hole heals. Of about 1,600 whose remaining atoms another calculation also reached, a fifth were over 10% lower with the rest in its lowest known form. RPBE's removal energies can be far below the others'. In one test each on Si, TiN and HfO₂, relaxing the slabs in RPBE at its own volume raised them by 1, 5 and 19% (up to 0.65 eV), which closed under a fifth of that difference. A second search, twice as hard and from another seed, ended over 0.05 eV a cell above or below the first in 3 of 78 plain overlayers, and in 33 of 76 rebuilt layers. Those 33 differed by a median 3% of the mean reaction energy (0.04 eV), and four by over 10%. On the same structures and one k-point, VASP differed from our DFT code by a mean 0.7% in both 173 reaction energies (0.01 eV) and 100 removal energies (0.03 eV). Lower structures can still have been missed. A rebuilt layer's shift of levels depends on the structure that its search ended in, which all the methods share. In 76 such layers a second search moved it by a mean 22% (0.24 eV) in r²SCAN+rVV10, and by up to 2 eV, with a change of sign. It moved 78 plain overlayers' shifts by a mean 4%, and seven of those by 0.05 to 0.5 eV.", "lowest_structure_in_r²SCAN+rVV10": "Back bonds broken in the cell: 2 (2 of them to the starting surface's bridging OH, NHₓ or F). Added atoms that lie beneath a neighbour, other than H on N, O or a halogen: 0. Still whole: 0 of the 6 HF. Formed, and still on the surface: 2 H₂O (2 bonded to an atom of the surface).", "reaction_energies_eV (negative is downhill)": [{"reaction": "HF(g) → HF(surface, split or whole)", "mean_from_the_starting_surface": {"r²SCAN+rVV10": -1.57, "RPBE": -0.76, "rev-vdW-DF2": -1.34, "HSE06": -1.23}, "methods_on_its_sign": "they agree", "mean_from_4_to_6_in_the_cell": {"r²SCAN+rVV10": -1.61, "RPBE": -0.68, "rev-vdW-DF2": -1.39, "HSE06": -1.18}}], "taking_off_an_atom": {"about": "The energy to take one atom of the surface into the gas, alone or with ligands from within 5 Å. PET-MAD-S ranked up to 12 unlike atoms that have enough within that reach, mostly with only their own and the nearest others, and DFT relaxed what the easiest of those left behind. That had no further search, so each value is an upper bound on its reaction's energy in this cell. A lone atom was taken from a modified site. Bonds and moves are net changes, since a like atom can drop into the hole. Only these products were tried.", "from_this_surface": [{"leaves_as": "ZrF₄(g)", "its_unpaired_electrons_in_r²SCAN+rVV10": 0, "energy_eV": {"r²SCAN+rVV10": 6.98, "RPBE": 2.79, "rev-vdW-DF2": 5.85, "HSE06": 5.39}, "methods_on_the_sign": "they agree", "bonds_cut": {"Zr–O": 7, "Zr–F": 5}, "its_ligands": "It had none of its 4 ligands, and took 4 from other atoms.", "atoms_tried": 2, "largest_move_of_the_rest_Å": 2.49}, {"leaves_as": "H₂O(g)", "its_unpaired_electrons_in_r²SCAN+rVV10": 0, "energy_eV": {"r²SCAN+rVV10": 1.16, "RPBE": 0.13, "rev-vdW-DF2": 0.96, "HSE06": 0.68}, "methods_on_the_sign": "they agree", "bonds_cut": {"Zr–O": 1}, "its_ligands": "It had 2 of its 2 ligands already.", "atoms_tried": 8, "largest_move_of_the_rest_Å": 0.53}]}, "the_modified_layer": {"about": "All in r²SCAN+rVV10, as means over each group. For the surface's own atoms, two numbers are the values before and after the modification. Bonds are judged by distance. A back bond joins two of the starting surface's atoms, other than H and terminal groups, and counts as broken once it's 25% longer or another atom has gone into it. ICOHP (more negative for a stronger covalent bond, and not a bond energy) and the bond order ICOBI come from our DFT code's own, still provisional projection, and compare only between bonds of the same elements. Bader's charges are left out where their basins are in doubt. Löwdin's depend on the projection, and show only trends.", "added_atoms": [{"atoms": "4 F, bonded to 1 Zr", "height_over_those_Å": 1.83, "Bader_charge_e": -0.77, "Löwdin_charge_e": -0.54, "F–Zr": {"length_Å": 2.056, "ICOHP_eV": -4.62, "ICOBI": 0.53}}, {"atoms": "2 F, bonded to 2 Zr", "height_over_those_Å": -0.15, "Bader_charge_e": -0.79, "Löwdin_charge_e": -0.47, "F–Zr": {"length_Å": 2.116, "range_Å": [2.09, 2.14], "ICOHP_eV": -3.71, "ICOBI": 0.38}}, {"atoms": "6 H, bonded to 1 O", "height_over_those_Å": 0.48, "Bader_charge_e": 0.64, "Löwdin_charge_e": 0.41, "H–O": {"length_Å": 0.975, "ICOHP_eV": -9.26, "ICOBI": 0.74}}], "lowest_and_highest_added_atom_over_the_starting_top_Å": [-2.0, 0.25], "mean_distance_to_the_nearest_like_added_atom_Å": {"H": 2.99, "F": 3.22}, "the_surface's_atoms": [{"atoms": "6 O, bonded to 1 H of the added atoms", "rise_Å": 0.44, "Bader_charge_e": [-1.27, -1.28], "change_of_Löwdin_charge_e": 0.02, "back_bonds_an_atom": {"before": 2.0, "kept": 1.7, "broken": 0.3}, "kept_back_bonds": {"to": "Zr", "length_Å": [2.032, 2.194], "ICOHP_eV": [-5.75, -3.69], "ICOBI": [0.816, 0.464]}}, {"atoms": "4 Zr, bonded to 1 F of the added atoms", "rise_Å": -0.04, "Bader_charge_e": [2.66, 2.73], "change_of_Löwdin_charge_e": 0.06, "back_bonds_an_atom": {"before": 6.5, "kept": 6.5}, "kept_back_bonds": {"to": "O", "length_Å": [2.146, 2.176], "ICOHP_eV": [-4.25, -3.88], "ICOBI": [0.563, 0.488]}}, {"atoms": "2 Zr, bonded to 2 F of the added atoms", "rise_Å": 0.03, "Bader_charge_e": [2.65, 2.76], "change_of_Löwdin_charge_e": 0.1, "back_bonds_an_atom": {"before": 6.0, "kept": 5.0, "broken": 1.0}, "kept_back_bonds": {"to": "O", "length_Å": [2.098, 2.14], "ICOHP_eV": [-4.73, -4.19], "ICOBI": [0.635, 0.538]}}], "broken_back_bonds_in_the_cell": 2}, "levels_eV": {"about": "The edges are the highest filled and lowest empty levels on the mesh, from the vacuum over the top face. The whole slab's are often states of its untreated back, so the upper half's take only levels with a third or more of their weight above about the starting slab's middle, and can jump by 1 eV or more as a level crosses that share. They are a thin slab's, which may be surface states, and aren't the bulk's ionisation energy or electron affinity.", "edges": {"r²SCAN+rVV10": {"before": {"whole_slab": [-7.09, -2.69], "upper_half": [-7.09, -2.69]}, "after": {"whole_slab": [-6.95, -2.65], "upper_half": [-6.95, -2.65]}}, "HSE06": {"before": {"whole_slab": [-7.84, -2.32], "upper_half": [-7.84, -2.32]}, "after": {"whole_slab": [-7.7, -2.3], "upper_half": [-7.71, -2.3]}}}, "rise_of_the_vacuum_level_over_the_held_atoms'_potential": {"r²SCAN+rVV10": -0.16, "RPBE": -0.12, "rev-vdW-DF2": -0.17, "HSE06": -0.15}}, "other_structures": {"others_that_r²SCAN+rVV10_relaxed_to_within_0.01_to_0.2_eV_a_cell": 2, "some_with_other_sites_or_bonds (which needn't be the next lowest)": [{"r²SCAN+rVV10_energy_above_this_one_eV_a_cell": 0.25, "added_atoms": "6 H bonded to 1 O; 4 F bonded to 2 Zr; 2 F bonded to 1 Zr. Broken bonds of the surface's own: 4."}, {"r²SCAN+rVV10_energy_above_this_one_eV_a_cell": 1.72, "added_atoms": "4 F bonded to 1 Zr; 4 H bonded to 1 O; 2 F bonded to 1 H; 2 H bonded to 1 F. Broken bonds of the surface's own: 0."}]}, "structure": {"about": "Relaxed in r²SCAN+rVV10, in Cartesian Å, and without its 64 deepest atoms.", "cell": [[10.255, 0.0, 0.0], [0.0, 10.464, 0.0], [0.0, 0.0, 31.0]], "added": ["H 5.20 2.25 13.80", "H 0.07 2.25 13.80", "F 4.52 0.77 13.78", "F 9.65 0.77 13.78", "H 7.48 1.35 13.73", "H 2.35 1.35 13.73", "F 10.00 5.61 13.68", "F 4.87 5.61 13.68", "H 1.47 6.02 13.23", "H 6.60 6.02 13.23", "F 0.66 4.62 11.55", "F 5.79 4.62 11.55"], "others": ["H 2.73 3.83 13.82", "H 7.86 3.83 13.82", "H 0.17 3.84 13.81", "H 5.30 3.84 13.80", "H 8.28 8.62 13.78", "H 3.15 8.62 13.78", "O 0.67 3.02 13.67", "O 5.80 3.02 13.67", "O 3.03 3.79 12.91", "O 8.16 3.79 12.91", "O 3.03 8.96 12.89", "O 8.16 8.96 12.89", "O 7.37 6.48 12.86", "O 2.24 6.48 12.86", "O 7.35 1.16 12.80", "O 2.22 1.16 12.80", "H 6.29 10.31 12.61", "H 1.16 10.31 12.60", "O 5.75 9.69 12.06", "O 0.63 9.69 12.06", "Zr 3.90 0.21 11.90", "Zr 9.03 0.21 11.90", "Zr 8.99 5.49 11.89", "Zr 3.86 5.49 11.89", "Zr 1.68 2.80 11.50", "Zr 6.81 2.80 11.50", "Zr 1.72 8.02 11.45", "Zr 6.85 8.02 11.45", "O 10.15 7.10 11.28", "O 5.02 7.10 11.28", "O 10.17 1.81 11.23", "O 5.05 1.81 11.23", "O 3.27 4.00 10.48", "O 8.40 4.00 10.48", "O 3.27 9.24 10.44", "O 8.40 9.24 10.44", "O 2.74 1.28 10.32", "O 7.87 1.28 10.32", "O 2.77 6.52 10.27", "O 7.90 6.52 10.27", "O 6.11 8.65 9.51", "O 0.98 8.65 9.51", "O 1.03 3.33 9.45", "O 6.15 3.33 9.45", "Zr 9.47 2.41 9.28", "Zr 4.34 2.41 9.28", "Zr 9.47 7.65 9.27", "Zr 4.34 7.65 9.27", "Zr 2.11 4.98 8.87", "Zr 7.24 4.98 8.87", "Zr 2.12 10.24 8.86", "Zr 7.24 10.24 8.86", "O 0.37 6.06 8.61", "O 5.49 6.06 8.61", "O 0.34 0.81 8.60", "O 5.47 0.81 8.60"]}, "second_search": {"method": "A random sample of series was searched again, twice as hard and from another seed, with the same DFT. The rest of this record is the first search's.", "lowest_structure_in_r²SCAN+rVV10": "Back bonds broken in the cell: 2 (2 of them to the starting surface's bridging OH, NHₓ or F). Added atoms that lie beneath a neighbour, other than H on N, O or a halogen: 0. Still whole: 0 of the 6 HF. Formed, and still on the surface: 2 H₂O (2 bonded to an atom of the surface).", "mean_energy_of HF(g) → HF(surface, split or whole), eV": {"r²SCAN+rVV10": -1.57, "RPBE": -0.76, "rev-vdW-DF2": -1.34}, "rise_of_the_vacuum_level_eV": {"r²SCAN+rVV10": -0.16, "RPBE": -0.12, "rev-vdW-DF2": -0.18}}, "beyond_DFT": {"method": "The RPA is exact exchange and the random-phase approximation's correlation on PBEsol's orbitals, in our DFT code, as single points without spin on the r²SCAN+rVV10 structures, and rSE adds renormalised single excitations. The slabs have one shifted k-point, or 2×2 where that needed a large correction, and 10 Å or more of vacuum, and the response a cutoff of 200 eV, with our DFT code's own corrections for the mesh and that cutoff. A 2×2 mesh moved three such energies by at most 2%, and six with large corrections by 1 to 22% (about 0.02 eV at most). 400 eV moved three on Si(100) by about 1%. These values haven't been checked against measurements.", "k_mesh": "1×1", "reaction": "HF(g) → HF(surface, split or whole)", "mean_from_the_starting_surface_eV": {"RPA": -1.31, "RPA+rSE": -1.54}, "doubts": ["rSE may overbind on a metal with an empty d shell: against 13 measured adsorptions on TiO₂ it did so by a mean 29% (0.23 eV), where the plain RPA erred by 8%."]}, "run_times": ["r²SCAN+rVV10 relaxation of the starting surface in our DFT code, with other functionals' single points (120 atoms): 1,897 s on 16 vCPUs (Intel Xeon).", "r²SCAN+rVV10 relaxations of a gas in our DFT code, with other functionals' single points, 3 runs (2 to 5 atoms): 324 to 1,851 s each on 8 vCPUs (AMD EPYC, Intel Xeon).", "relaxations with the treatment undone, on the learned potential PET-MAD-S (1.6): 122 s on 16 vCPUs (AMD EPYC).", "HSE06 single points in our DFT code, from r²SCAN+rVV10's states (120 atoms): 1,622 s on 32 vCPUs (AMD EPYC 9755).", "basin hopping on the learned potentials PET-MAD-XS and PET-MAD-S (1.6), 4 runs (132 atoms): 2,594 to 6,059 s each on 16 vCPUs (AMD EPYC).", "random changes to structures, with no calculation, 2 runs: 8 to 12 s each on 4 vCPUs (Intel Xeon).", "relaxations with a learned potential, and not DFT, 4 runs (132 atoms): 1 to 28 s each on one shared H100.", "r²SCAN+rVV10 relaxations of a coverage's candidates in our DFT code, with other functionals' single points, 2 runs (132 atoms): 4,258 to 6,969 s each on 16 vCPUs (Intel Xeon).", "r²SCAN+rVV10 relaxations of the surfaces that products leave behind, in our DFT code, with other functionals' single points (127 atoms): 3,529 s on 16 vCPUs (Intel Xeon).", "HSE06 single points in our DFT code, from r²SCAN+rVV10's states (132 atoms): 105 s on one H100.", "the RPA on PBEsol's orbitals, in our DFT code, 2 runs (120 to 132 atoms): 44 to 48 s each on one H100.", "the RPA on PBEsol's orbitals, in our DFT code (2 atoms): 10 s on one H200."]}